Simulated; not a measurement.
{"series": "Core levels after a step on bare Pt(111): first L is adsorbed alone; and in this step it breaks at its C–H bond", "what_changes": "the ligand L", "about": "These values are gathered from the members' own records, and the series may have further members that aren't given here. A pair of members is compared in the methods that have both. The methods disagree on it if two put it in opposite orders, each by more than any stated margin, and it's otherwise too close to tell if one is within that margin. Signs are counted likewise. A percentage is null where the mean size is within the margin. Agreement between methods doesn't show that they're right.", "quantities": [{"quantity": "C 1s binding energy from the Fermi level, in eV", "methods_and_checks": ["Plane-wave PAW DFT in VASP 6.6.1, as the difference of total energies with and without a core hole, corrected on a surface for the hole's periodic images. Each functional takes the same structure, which r²SCAN+rVV10 in our DFT code relaxed, mostly from a learned potential's proposal. Each element's binding energies are tied to one measured line, so the functionals' agreement on their size shows little, and it's their changes between members that test them. The runs have a frozen core, and on our test molecules r²SCAN's 2p shifts of Al, Si, P and S were on average 6 to 7% larger than all-electron PySCF's, by up to 0.6 eV, and some metals' were off by as large a share or more. A small shift whose initial- and final-state parts nearly cancel can be off by a larger one. A member with unlike atoms of an element gives the sort that its note names. Unless the quantity names an element, that atom can be of another element from one member to the next, as the one that binds comes first. Outside metals each face has its own zero, its vacuum level, so a change of binding energy between faces includes that of their potentials, and spectra wouldn't show it as it stands. Members can differ in their site and coverage, and their own records have the known errors."], "members": [{"member": "Et", "note": "1s of C in C2H4, bonded to 2 H and C, and to Pt of the surface; its own record has a doubt", "r²SCAN": 283.3, "RPBE": 283.37, "PBEsol": 283.4}, {"member": "OMe", "note": "1s of C in CH2O, bonded to 2 H and O, and to Pt of the surface; its own record has a doubt", "r²SCAN": 284.54, "RPBE": 284.59, "PBEsol": 284.63}], "agreement": {"margin": 0.1, "all methods": {"on_each_member's_sign": {"agree": 2, "disagree": 0}, "on_each_pair's_order": {"agree": 1, "disagree": 0}}, "RPBE against r²SCAN": {"on_each_member's_sign": {"agree": 2, "disagree": 0}, "on_each_pair's_order": {"agree": 1, "disagree": 0}, "mean_difference": 0.06, "mean_absolute_difference_as_percent_of_the_mean_size": 0.0, "mean_absolute_difference_in_changes_between_members_as_percent_of_their_mean_size": 1.6}, "PBEsol against r²SCAN": {"on_each_member's_sign": {"agree": 2, "disagree": 0}, "on_each_pair's_order": {"agree": 1, "disagree": 0}, "mean_difference": 0.095, "mean_absolute_difference_as_percent_of_the_mean_size": 0.0, "mean_absolute_difference_in_changes_between_members_as_percent_of_their_mean_size": 0.8}}}, {"quantity": "shift from the substrate's own line, of a surface atom that the species has changed, in eV", "methods_and_checks": ["Plane-wave PAW DFT in VASP 6.6.1, as the difference of total energies with and without a core hole, corrected on a surface for the hole's periodic images. Each functional takes the same structure, which r²SCAN+rVV10 in our DFT code relaxed, mostly from a learned potential's proposal. Each element's binding energies are tied to one measured line, so the functionals' agreement on their size shows little, and it's their changes between members that test them. The runs have a frozen core, and on our test molecules r²SCAN's 2p shifts of Al, Si, P and S were on average 6 to 7% larger than all-electron PySCF's, by up to 0.6 eV, and some metals' were off by as large a share or more. A small shift whose initial- and final-state parts nearly cancel can be off by a larger one. A member with unlike atoms of an element gives the sort that its note names. Unless the quantity names an element, that atom can be of another element from one member to the next, as the one that binds comes first. Outside metals each face has its own zero, its vacuum level, so a change of binding energy between faces includes that of their potentials, and spectra wouldn't show it as it stands. Members can differ in their site and coverage, and their own records have the known errors."], "members": [{"member": "Et", "note": "4f7/2 of surface Pt bonded to 9 Pt, and to C of the species; its own record has a doubt", "r²SCAN": 0.34, "RPBE": 0.27, "PBEsol": 0.24}, {"member": "OMe", "note": "4f7/2 of surface Pt bonded to 9 Pt, and to C of the species; its own record has a doubt", "r²SCAN": 0.39, "RPBE": 0.32, "PBEsol": 0.29}], "agreement": {"margin": 0.1, "all methods": {"on_each_member's_sign": {"agree": 2, "disagree": 0}, "on_each_pair's_order": {"agree": 0, "disagree": 0, "too_close_to_tell": 1}}, "RPBE against r²SCAN": {"on_each_member's_sign": {"agree": 2, "disagree": 0}, "on_each_pair's_order": {"agree": 0, "disagree": 0, "too_close_to_tell": 1}, "mean_difference": -0.07, "mean_absolute_difference_as_percent_of_the_mean_size": 19.2, "mean_absolute_difference_in_changes_between_members_as_percent_of_their_mean_size": null}, "PBEsol against r²SCAN": {"on_each_member's_sign": {"agree": 2, "disagree": 0}, "on_each_pair's_order": {"agree": 0, "disagree": 0, "too_close_to_tell": 1}, "mean_difference": -0.1, "mean_absolute_difference_as_percent_of_the_mean_size": 27.4, "mean_absolute_difference_in_changes_between_members_as_percent_of_their_mean_size": null}}}]}